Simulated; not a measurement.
{"formula": "Sc3In", "space_group": "P6_3/mmc", "property": "relaxed structure and ground state", "method": {"name": "HSEsol", "program": "dft", "in_general": "The crystal is relaxed with density functional theory in a plane-wave PAW code, using HSEsol, a hybrid of PBEsol with a quarter of exact exchange at short range, with spin. DFT starts from a learned potential's guess (PET-MAD or PET-OMat) where that lies near the starting structure, and from the starting structure too where the guess goes far. A few collinear magnetic orders are tried wherever a moment survives, and the relaxation keeps the starting symmetry unless such an order lowers it. All this is at 0 K, for perfectly ordered crystals, without zero-point energy, spin–orbit coupling, a Hubbard U or long-range dispersion forces. Here r²SCAN relaxes each crystal first and searches its magnetic orders. HSEsol then relaxes it again on a coarser k-mesh, and its energy is corrected to the usual mesh by the change that r²SCAN shows between the two. In HSE06, where we tested it, that leaves an error of about 2 meV per atom in an insulator, and up to 20 in a metal. Where both functionals give a crystal no moments and a gap of over 0.15 eV, and r²SCAN shows that the coarser mesh displaces its structure, that is corrected in the same way.", "caveats": ["In a magnetic alloy or element, HSEsol has several states of the d orbitals, and one of lower symmetry may lie below this one. In our tests in HSE06 one did in four of eight such metals, by 0.04 to 0.21 eV per atom. Opposed spins can themselves lower the symmetry and reach such a state, so the difference between the two orders may be off by as much.", "HSEsol keeps HSE06's screening length, which HSE06's authors chose partly by its agreement with 13 solids' measured band gaps."]}, "notes": ["In a magnetic alloy or element, HSEsol has several states of the d orbitals, and one of lower symmetry may lie below this one. In our tests in HSE06 one did in four of eight such metals, by 0.04 to 0.21 eV per atom. Opposed spins can themselves lower the symmetry and reach such a state, so the difference between the two orders may be off by as much.", "HSEsol began from r²SCAN's result, and ran on a coarser k-mesh. Its energy is corrected to the usual mesh by the change that r²SCAN shows between the two, which in a metal leaves it uncertain by 5 to 20 meV per atom."], "structure": {"cell": {"a": 6.336, "c": 5.187}, "sites": [["Sc", "6h", 0.8306, 0.6612, 0.25], ["In", "2c", "1/3", "2/3", 0.25]], "relaxed_in": "HSEsol", "starting_structure": "a measured one from the Crystallography Open Database", "before_relaxation": {"space_group": "P6_3/mmc", "cell": {"a": 6.421, "c": 5.183}, "sites": [["Sc", "6h", 0.833, 0.666, 0.25], ["In", "2c", "1/3", "2/3", 0.25]]}}, "values": {"volume_Å3_per_atom": 22.54, "density_g_per_cm3": 4.6, "formation_energy_eV_per_atom": -0.374, "band_gap_eV": 0.0, "magnetic_order": "ferromagnetic", "net_spin_moment_μB_per_formula_unit": 1.7, "largest_atomic_spin_moment_μB": 0.4}, "measured": ["Measured at an unlisted temperature: a = 6.421 Å and c = 5.183 Å (Compton and Matthias, Acta Crystallographica 15, 94, 1962; COD 2310365). The relaxed volume is 2.5% smaller. In the measured cell, the relaxed fractional coordinates put every atom within 0.03 Å of its measured place."], "notes_on_the_results": {"notes": ["Relaxed Sc₃In: space group P6_3/mmc, 8 atoms in the primitive cell, 22.54 Å³ per atom, 4.60 g/cm³", "Neighbours: Sc has 8 Sc (2 at 3.12, 4 at 3.19 and 2 at 3.22 Å) and 4 In (2 at 3.16 and 2 at 3.17 Å) [anticuboctahedron]. In has 12 Sc (6 at 3.16 and 6 at 3.17 Å) [anticuboctahedron].", "Formation energy: −0.374 eV per atom, from hcp Sc (space group P6_3/mmc, ferromagnetic in the lowest state that our search found in HSEsol, unlike the real metal) and tetragonal In (space group I4/mmm).", "Magnetism: ferromagnetic, with a net moment of 1.70 μB per formula unit (μ₀M = 0.220 T). The moments within atomic spheres, whose radii are about 0.4 of each atom's shortest bond and so grow with it, are Sc 0.40, In −0.04 μB. r²SCAN searched the magnetic orders from ten collinear starts, and its best with opposed spins was then relaxed in HSEsol too. In HSEsol that lies 8.6 meV per Sc above parallel spins, give or take 27 on these k-meshes, which is too little to rank them. In r²SCAN itself, the best order with opposed spins lies 12.0 meV per Sc above parallel spins.", "r²SCAN had relaxed the crystal to 23.14 Å³ per atom.", "Band gap (HSEsol): none, so it is a metal."]}, "run_times": {"this_calculation": ["r²SCAN single point, 11 runs: from 6 s (8 atoms, 252 k-points, light settings) to 50 s (8 atoms, 252 k-points, spin-polarised, light settings) on 4 vCPUs, summing to 3.0 min.", "r²SCAN single point, 6 runs (16 atoms, spin-polarised): from 7 s (126 k-points, light settings) to 24 s (320 k-points) on 16 vCPUs, summing to 1.7 min.", "r²SCAN relaxation (8 atoms, 252 k-points, spin-polarised, 5 steps): 30 s on 4 vCPUs (Intel Xeon 6975P-C).", "r²SCAN relaxation, 2 runs (16 atoms, 108 k-points, spin-polarised, 5 steps): 15 to 49 s each on 16 vCPUs.", "r²SCAN single point (8 atoms, 252 k-points, spin-polarised, light settings): 29 s on 4 vCPUs (AMD EPYC).", "r²SCAN single point (16 atoms, 126 k-points, spin-polarised, light settings): 47 s on 16 vCPUs (Intel Xeon).", "HSEsol single point, 2 runs (spin-polarised): 2.5 min (8 atoms, 80 k-points) and 11 min (16 atoms, 40 k-points) on 16 vCPUs.", "HSEsol relaxation, 2 runs (spin-polarised, 4 steps): 5.7 min (8 atoms, 80 k-points) and 32 min (16 atoms, 40 k-points) on 16 vCPUs (Intel Xeon).", "Together these used 15 vCPU-hours."]}}